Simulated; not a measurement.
{"material": "amorphous Nb₀.₈Ti₀.₂O₂.₄ on monolayer WS₂", "family": "amorphous insulators on monolayer channels", "design": {"channel": "WS2", "host": "Nb", "guest": "Ti", "share": 0.2, "nitrogen": 0}, "what": "one periodic stack of amorphous Nb₀.₈Ti₀.₂O₂.₄ and monolayer WS₂, with two interfaces", "formula": "Nb24Ti6W12H8O76S24", "method": "A stack is periodic, with one perfect trigonal prismatic sheet of 12 formula units between the two faces of a film of the insulator. The film was melted and quenched alone by the learned potential PET-MAD, with every mass set to 25 u, and four hydrogens on each face, which extra anions balance (two H₂O in an oxide). Restraints kept it within 21 Å, the anions apart, and each hydrogen on an anion near its face. That potential, with D3's dispersion, laid the sheet on the film and set the stack's height. Then r²SCAN+rVV10 relaxed its atoms for up to about eight steps at Γ, and r²SCAN at one other k-point lined up the sheet and the film's middle by the potentials at their atoms. The insulator's edges are medians over 6 cells of the glass alone, which PET-MAD quenched and r²SCAN relaxed. They are from PBE0 with 1/ε∞ of exact exchange, in one snapshot of PET-MAD's zero-point and 300 K vibrations. The sheet is cut from the 2H crystal, as r²SCAN+rVV10 relaxes that. Its edges are the free sheet's in HSE06, each moved as spin–orbit coupling moves r²SCAN's. The code is our DFT code, but for the crystal, the spin–orbit shifts and the glass's ε∞, which are VASP's.", "check_against_measurements": {"summary": "This method failed its check, against 20 barriers for holes by photoemission on MoS₂ and WS₂ of one or more layers. A change of insulator was 1.31 eV off (root mean square), where 0.5 was allowed and predicting no change gives 1.28. The values were 1.0 eV off, and the worst, one each of TiO₂ and ZnO, 2.5 eV. Three changes of channel on silica were 0.95 eV off, against 0.57. Six conduction edges by internal photoemission were from 0.4 eV too low to 1.4 eV too high. These figures are from before hydrogen was tethered to the anions in the melt. The channel's gap, which the barrier for electrons subtracts, is unchecked, as are the density, the permittivity and the bonds.", "properties": {}}, "caveats": ["The barriers rest on the dipoles of the film's faces, which the potential and the assumed amount of hydrogen set, and the standard errors leave that out. The potential feels no long-range field, and nothing keeps a film unpolarised. So a stack's barriers are for the film's middle, between faces whose own can differ by 2 eV. An insulator that is grown on a sheet may meet it quite differently, and its screening of the sheet's gap isn't included.", "A stack has a gap if r²SCAN gives it over 0.3 eV at its one k-point. The others are averaged in, and the mean is unsound if they are the majority.", "By our own rule, a cell is partly crystallised if its cations' strongest Bragg peak is over half a perfect crystal's. Glassy ones have 0.15 to 0.4 of it, and some lie between.", "The hybrid's gaps of these glasses can miss those of real films by about 2 eV either way. Silica's is 9.9 eV against a measured 8.9 (Afanas'ev and Stesmans, 2000).", "The quick quench leaves defects in some films, such as molecules of water, or silicon with under four anions."], "this_stack": {"electron_barrier_ev": -0.101, "hole_barrier_ev": 3.305, "r2scan_gap_at_one_k_point_ev": 1.412}, "mean_of_all_stacks": {"electron_barrier_ev": -0.095, "hole_barrier_ev": 3.3, "percent_with_a_gap": 100.0}, "partly_crystallised": false, "strongest_bragg_peak_of_the_cations": 0.306, "closest_pair_across_without_hydrogen": {"atoms": "S–O", "angstrom": 3.03}, "hydrogens_on_no_anion": 0, "oxygens_with_two_or_more_hydrogens": 2, "quench_ps": 14.4, "structure_from_learned_potential": {"lattice_angstrom": [[10.97, 0.0, 0.0], [-5.485, 9.5, 0.0], [0.0, 0.0, 23.551]], "sites_fractional": [["W", 0.1427, 0.6581, 0.0688], ["S", 0.809, 0.3254, 0.003], ["S", 0.8098, 0.3241, 0.1357], ["W", 0.3109, 0.9909, 0.0689], ["S", 0.9747, 0.6566, 0.0028], ["S", 0.9767, 0.6583, 0.1358], ["W", 0.1424, 0.1578, 0.0694], ["S", 0.8087, 0.8229, 0.0031], ["S", 0.8103, 0.8252, 0.1356], ["W", 0.3088, 0.4907, 0.0696], ["S", 0.9763, 0.1577, 0.0027], ["S", 0.9749, 0.1583, 0.1346], ["W", 0.4758, 0.824, 0.0691], ["S", 0.1431, 0.4909, 0.0026], ["S", 0.1419, 0.4913, 0.1352], ["W", 0.4755, 0.3239, 0.0702], ["S", 0.1429, 0.9912, 0.0029], ["S", 0.1439, 0.9906, 0.1344], ["W", 0.6424, 0.6577, 0.0702], ["S", 0.3087, 0.3235, 0.004], ["S", 0.3083, 0.3241, 0.1361], ["W", 0.8092, 0.9906, 0.0689], ["S", 0.4763, 0.6564, 0.0034], ["S", 0.4754, 0.6577, 0.136], ["W", 0.6426, 0.1578, 0.0692], ["S", 0.3098, 0.8242, 0.0023], ["S", 0.3094, 0.8242, 0.1353], ["W", 0.8099, 0.4911, 0.0701], ["S", 0.4767, 0.1595, 0.0029], ["S", 0.4763, 0.1575, 0.1358], ["W", 0.976, 0.8234, 0.069], ["S", 0.6428, 0.4915, 0.0052], ["S", 0.6429, 0.4913, 0.1366], ["W", 0.9757, 0.3249, 0.0688], ["S", 0.6429, 0.9909, 0.0027], ["S", 0.6432, 0.991, 0.1353], ["O", 0.7265, 0.0022, 0.5451], ["Nb", 0.3538, 0.7169, 0.5593], ["Nb", 0.5899, 0.1146, 0.3821], ["O", 0.3918, 0.5974, 0.6033], ["Nb", 0.6648, 0.0008, 0.7608], ["Ti", 0.1151, 0.2365, 0.5269], ["Nb", 0.9761, 0.7612, 0.7861], ["O", 0.2151, 0.6342, 0.5005], ["Nb", 0.8554, 0.3791, 0.7183], ["O", 0.6595, 0.3553, 0.723], ["O", 0.5052, 0.9669, 0.4406], ["O", 0.2708, 0.3956, 0.5036], ["O", 0.5579, 0.0342, 0.6982], ["O", 0.0917, 0.4018, 0.675], ["O", 0.8586, 0.0629, 0.7891], ["Ti", 0.0156, 0.2281, 0.6427], ["O", 0.6575, 0.3293, 0.4441], ["O", 0.0776, 0.4113, 0.3733], ["O", 0.5202, 0.8617, 0.7986], ["Nb", 0.1771, 0.9487, 0.5361], ["O", 0.2752, 0.8833, 0.6664], ["Ti", 0.2747, 0.5485, 0.6693], ["Nb", 0.0947, 0.733, 0.6539], ["O", 0.1006, 0.1699, 0.7082], ["O", 0.6235, 0.1421, 0.5985], ["O", 0.9852, 0.8318, 0.6787], ["O", 0.324, 0.0972, 0.5786], ["O", 0.4203, 0.1512, 0.6742], ["O", 0.4927, 0.3812, 0.6156], ["Nb", 0.4889, 0.1559, 0.7535], ["O", 0.1891, 0.2441, 0.6096], ["O", 0.371, 0.0517, 0.3693], ["O", 0.7611, 0.4777, 0.555], ["O", 0.0887, 0.0531, 0.5257], ["O", 0.9299, 0.0967, 0.3412], ["O", 0.992, 0.879, 0.3983], ["Nb", 0.1752, 0.9001, 0.3785], ["O", 0.5953, 0.6003, 0.4082], ["O", 0.6843, 0.8922, 0.6939], ["O", 0.7955, 0.7869, 0.3255], ["O", 0.1984, 0.2709, 0.8305], ["Nb", 0.0545, 0.1311, 0.7829], ["O", 0.9983, 0.0178, 0.2416], ["O", 0.3204, 0.6701, 0.7264], ["O", 0.7941, 0.7513, 0.7539], ["Nb", 0.4317, 0.5103, 0.4532], ["O", 0.8835, 0.0163, 0.6329], ["O", 0.1976, 0.6467, 0.6187], ["O", 0.0633, 0.9731, 0.7942], ["O", 0.5928, 0.0177, 0.3266], ["Nb", 0.7575, 0.4236, 0.3294], ["O", 0.0249, 0.2077, 0.4552], ["O", 0.3351, 0.89, 0.5531], ["O", 0.5057, 0.876, 0.6123], ["Nb", 0.4312, 0.0201, 0.6191], ["O", 0.1749, 0.1014, 0.3528], ["Ti", 0.7872, 0.7316, 0.409], ["O", 0.5606, 0.2758, 0.3334], ["O", 0.4853, 0.2347, 0.8323], ["Nb", 0.3629, 0.2342, 0.3497], ["O", 0.9887, 0.2599, 0.5691], ["O", 0.827, 0.6731, 0.4758], ["O", 0.3619, 0.3311, 0.2855], ["O", 0.8296, 0.2014, 0.6759], ["O", 0.6643, 0.1621, 0.7874], ["O", 0.8128, 0.4859, 0.2619], ["O", 0.4972, 0.7466, 0.5016], ["O", 0.2462, 0.7072, 0.8469], ["O", 0.759, 0.7527, 0.5908], ["O", 0.9838, 0.734, 0.8586], ["Nb", 0.6483, 0.5459, 0.5833], ["O", 0.204, 0.9207, 0.4612], ["Nb", 0.9654, 0.9429, 0.3176], ["Ti", 0.3141, 0.7874, 0.7799], ["O", 0.3616, 0.9793, 0.7789], ["Nb", 0.8113, 0.8197, 0.6663], ["Nb", 0.6997, 0.0261, 0.6253], ["O", 0.8027, 0.2845, 0.3508], ["O", 0.6787, 0.601, 0.6696], ["Ti", 0.6865, 0.5463, 0.7435], ["Nb", 0.6426, 0.9313, 0.4747], ["O", 0.8476, 0.5575, 0.7713], ["O", 0.1677, 0.7207, 0.3826], ["O", 0.8273, 0.5702, 0.3834], ["O", 0.9628, 0.4708, 0.4592], ["O", 0.3516, 0.4376, 0.6939], ["Nb", 0.4032, 0.3448, 0.8264], ["O", 0.1344, 0.3191, 0.2503], ["Nb", 0.8031, 0.4861, 0.4722], ["O", 0.0947, 0.8681, 0.3044], ["O", 0.3343, 0.5853, 0.4127], ["O", 0.3591, 0.2417, 0.7484], ["Nb", 0.3357, 0.2773, 0.6621], ["O", 0.7531, 0.1265, 0.4323], ["O", 0.7459, 0.8712, 0.4347], ["O", 0.7395, 0.4792, 0.8899], ["O", 0.0599, 0.7845, 0.5797], ["O", 0.5501, 0.5344, 0.5188], ["O", 0.9471, 0.5433, 0.6709], ["O", 0.5348, 0.5064, 0.7875], ["Nb", 0.1567, 0.5723, 0.4247], ["O", 0.3803, 0.3373, 0.414], ["Nb", 0.9339, 0.2232, 0.3934], ["O", 0.1224, 0.7443, 0.7496], ["O", 0.9506, 0.3811, 0.7764], ["O", 0.4634, 0.4321, 0.8985], ["H", 0.0532, 0.9999, 0.214], ["H", 0.0684, 0.2183, 0.2476], ["H", 0.277, 0.331, 0.2687], ["H", 0.1015, 0.3548, 0.2805], ["H", 0.8272, 0.5663, 0.8825], ["H", 0.1516, 0.6792, 0.8594], ["H", 0.7398, 0.4106, 0.8644], ["H", 0.5634, 0.4655, 0.9057]]}, "structure_after_r2scan": {"lattice_angstrom": [[10.97, 0.0, 0.0], [-5.485, 9.5, 0.0], [0.0, 0.0, 23.551]], "sites_fractional": [["W", 0.1172, 0.6397, 0.0664], ["S", 0.7838, 0.3065, 0.0002], ["S", 0.7842, 0.3056, 0.1337], ["W", 0.2854, 0.9727, 0.0661], ["S", 0.9495, 0.638, 0.9999], ["S", 0.9513, 0.6397, 0.1336], ["W", 0.1167, 0.1393, 0.0667], ["S", 0.783, 0.8053, 0.0001], ["S", 0.7845, 0.8063, 0.1337], ["W", 0.2836, 0.4723, 0.067], ["S", 0.9502, 0.1392, 0.9999], ["S", 0.9499, 0.1402, 0.133], ["W", 0.4505, 0.8058, 0.0669], ["S", 0.1176, 0.4728, 0.9999], ["S", 0.1169, 0.4736, 0.1331], ["W", 0.45, 0.3055, 0.0671], ["S", 0.1171, 0.9723, 0.9998], ["S", 0.1182, 0.9714, 0.1317], ["W", 0.617, 0.6394, 0.0675], ["S", 0.2826, 0.3047, 0.0006], ["S", 0.2833, 0.3052, 0.1336], ["W", 0.7837, 0.9725, 0.0667], ["S", 0.4504, 0.6391, 0.0006], ["S", 0.4499, 0.6391, 0.1338], ["W", 0.6175, 0.1395, 0.0668], ["S", 0.2845, 0.8059, 0.9996], ["S", 0.2839, 0.8059, 0.1332], ["W", 0.7843, 0.4726, 0.0674], ["S", 0.4515, 0.1403, 0.9998], ["S", 0.4508, 0.1389, 0.1335], ["W", 0.9496, 0.8047, 0.0664], ["S", 0.6179, 0.4728, 0.0016], ["S", 0.6168, 0.4722, 0.1341], ["W", 0.9505, 0.3064, 0.0665], ["S", 0.6171, 0.9724, 0.0001], ["S", 0.6173, 0.9726, 0.1335], ["O", 0.7341, 0.0034, 0.5459], ["Nb", 0.3605, 0.7201, 0.5601], ["Nb", 0.597, 0.1222, 0.3841], ["O", 0.396, 0.5989, 0.6054], ["Nb", 0.673, 0.0073, 0.7647], ["Ti", 0.1269, 0.2425, 0.5269], ["Nb", 0.992, 0.7671, 0.7879], ["O", 0.2246, 0.6372, 0.5011], ["Nb", 0.8847, 0.3888, 0.7155], ["O", 0.6803, 0.3507, 0.7264], ["O", 0.5118, 0.9712, 0.4419], ["O", 0.2809, 0.4045, 0.5054], ["O", 0.5714, 0.039, 0.7017], ["O", 0.0859, 0.4025, 0.6742], ["O", 0.867, 0.0654, 0.7904], ["Ti", 0.0203, 0.2221, 0.643], ["O", 0.6684, 0.3399, 0.4451], ["O", 0.0845, 0.4173, 0.375], ["O", 0.5258, 0.8577, 0.7984], ["Nb", 0.1924, 0.9554, 0.5355], ["O", 0.2956, 0.8925, 0.6668], ["Ti", 0.273, 0.5491, 0.6691], ["Nb", 0.1096, 0.7476, 0.656], ["O", 0.1078, 0.1735, 0.7089], ["O", 0.6382, 0.1459, 0.6002], ["O", 0.9974, 0.8445, 0.6805], ["O", 0.3445, 0.1067, 0.5762], ["O", 0.4367, 0.1616, 0.6745], ["O", 0.4982, 0.3901, 0.6198], ["Nb", 0.4974, 0.1611, 0.7558], ["O", 0.1954, 0.2401, 0.6103], ["O", 0.3778, 0.0615, 0.3721], ["O", 0.7708, 0.4869, 0.5571], ["O", 0.1085, 0.0631, 0.5224], ["O", 0.9367, 0.1018, 0.343], ["O", 0.002, 0.8871, 0.3993], ["Nb", 0.1829, 0.906, 0.3785], ["O", 0.6051, 0.6076, 0.4099], ["O", 0.6958, 0.8925, 0.697], ["O", 0.8057, 0.794, 0.3269], ["O", 0.2063, 0.2781, 0.8283], ["Nb", 0.0624, 0.1343, 0.7841], ["O", 0.0054, 0.0186, 0.242], ["O", 0.3178, 0.6664, 0.7272], ["O", 0.8046, 0.7481, 0.7587], ["Nb", 0.4426, 0.5201, 0.4543], ["O", 0.8923, 0.0177, 0.6339], ["O", 0.2081, 0.6559, 0.619], ["O", 0.0731, 0.9768, 0.796], ["O", 0.6001, 0.0266, 0.3284], ["Nb", 0.7648, 0.4306, 0.3318], ["O", 0.0341, 0.2164, 0.4562], ["O", 0.3496, 0.8951, 0.5534], ["O", 0.516, 0.8784, 0.6146], ["Nb", 0.4466, 0.0309, 0.6191], ["O", 0.1812, 0.1067, 0.3536], ["Ti", 0.7985, 0.741, 0.4099], ["O", 0.5676, 0.2839, 0.3362], ["O", 0.4925, 0.2464, 0.8332], ["Nb", 0.3695, 0.2418, 0.3498], ["O", 0.9984, 0.2612, 0.5697], ["O", 0.8374, 0.6847, 0.4778], ["O", 0.3636, 0.3336, 0.2855], ["O", 0.8375, 0.1988, 0.6768], ["O", 0.6575, 0.152, 0.797], ["O", 0.8183, 0.4902, 0.2642], ["O", 0.5067, 0.7482, 0.5021], ["O", 0.2499, 0.7189, 0.8468], ["O", 0.7449, 0.7521, 0.5975], ["O", 0.0053, 0.7343, 0.8593], ["Nb", 0.6534, 0.549, 0.586], ["O", 0.2079, 0.9111, 0.4618], ["Nb", 0.9749, 0.9508, 0.3176], ["Ti", 0.3272, 0.7939, 0.7808], ["O", 0.3693, 0.9842, 0.7797], ["Nb", 0.8141, 0.8128, 0.6735], ["Nb", 0.7094, 0.0228, 0.6267], ["O", 0.81, 0.2906, 0.3534], ["O", 0.7098, 0.597, 0.6736], ["Ti", 0.7047, 0.5382, 0.7484], ["Nb", 0.6494, 0.9349, 0.4755], ["O", 0.8785, 0.5634, 0.767], ["O", 0.1774, 0.726, 0.3812], ["O", 0.8371, 0.5801, 0.3853], ["O", 0.9728, 0.4837, 0.4605], ["O", 0.3471, 0.4364, 0.6957], ["Nb", 0.4119, 0.3583, 0.8261], ["O", 0.1394, 0.3311, 0.2522], ["Nb", 0.8128, 0.4973, 0.4739], ["O", 0.1035, 0.8723, 0.3053], ["O", 0.3435, 0.5936, 0.4132], ["O", 0.3599, 0.2379, 0.7493], ["Nb", 0.3395, 0.2793, 0.6655], ["O", 0.7602, 0.1319, 0.4344], ["O", 0.7555, 0.8801, 0.4345], ["O", 0.7215, 0.495, 0.8645], ["O", 0.073, 0.7997, 0.5815], ["O", 0.5597, 0.5356, 0.5196], ["O", 0.9682, 0.5588, 0.6694], ["O", 0.5381, 0.5073, 0.7808], ["Nb", 0.1662, 0.5799, 0.4244], ["O", 0.3874, 0.3474, 0.4137], ["Nb", 0.9397, 0.2281, 0.3948], ["O", 0.1384, 0.7598, 0.7474], ["O", 0.9636, 0.3747, 0.7757], ["O", 0.4464, 0.4562, 0.8953], ["H", 0.0638, 0.0097, 0.2127], ["H", 0.0664, 0.233, 0.2486], ["H", 0.2802, 0.336, 0.2681], ["H", 0.1102, 0.3712, 0.2821], ["H", 0.8181, 0.5621, 0.875], ["H", 0.1695, 0.7221, 0.8635], ["H", 0.7169, 0.4042, 0.8648], ["H", 0.5417, 0.5076, 0.9104]]}, "definitions": "The barrier for holes is the channel's valence edge less the insulator's, and that for electrons is the insulator's conduction edge less the channel's. By our own rule, the glass's valence edge passes over one filled level for every 20 anions, which in oxides usually puts it 0.2 to 0.7 eV under the highest, and with nitrogen can put it further. Its conduction edge passes over up to as many empty levels that are spread over fewer than ten atoms.", "run_times": ["r²SCAN and HSE06 on the channel in our DFT code, 2 runs (3 to 12 atoms): 22 to 28 s each on 16 vCPUs (AMD EPYC, Intel Xeon).", "melt, quench and vibrations of the glass with PET-MAD, 6 runs (102 atoms): 1,759 to 2,333 s each on 4 vCPUs (AMD EPYC).", "r²SCAN relaxation of the glass in our DFT code, 6 runs (102 atoms): 398 to 823 s each on 16 vCPUs (AMD EPYC).", "levels of the glass in our DFT code, once with HSE06 and twice with dielectric-dependent PBE0, 6 runs (102 atoms): 441 to 710 s each on 16 vCPUs (AMD EPYC).", "melt and quench of the film with PET-MAD, 16 runs (114 atoms): 836 to 2,286 s each on 4 vCPUs (AMD EPYC, Intel Xeon).", "relaxation of the sheet on the film with PET-MAD and D3, 16 runs (150 atoms): 235 to 990 s each on 4 vCPUs (AMD EPYC, Intel Xeon).", "r²SCAN+rVV10 relaxation of the stack in our DFT code, 16 runs (150 atoms): 60 to 110 s each on 16 vCPUs (AMD EPYC)."]}